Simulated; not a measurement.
{"formula": "Ba2Si", "space_group": "Pnma", "property": "point defect", "of": {"defect": "La on Ba's site", "site": ["Ba", "4c", 0.1464, 0.25, 0.5835]}, "method": {"name": "r²SCAN supercell at one k-point, searched from several starting structures in PBEsol, corrected for its size, and set against HSE06's band edges", "program": "VASP 6.6.1, with our DFT code for the band edges and the permittivity, and pydefect 0.10.1 for the correction"}, "notes": ["Only the nearest neighbours are listed, so longer bonds may be left out."], "caution": "Some of these results are doubtful; see the notes after them.", "values": {"host_band_gap_eV": 0.3, "stable_charges": [1, 0], "further_charges_may_be_stable": true, "transition_levels": [{"charges": "+1/0", "above_valence_band_eV": 0.3, "below_conduction_band_eV": 0.0, "kind": "shallow donor"}], "formation_energy_with_fermi_level_at_valence_band_top_eV": {"+1": -0.4, "0": -0.1}, "formation_energy_with_fermi_level_in_mid_gap_eV": -0.25, "growth_for_these_energies": {"favours_the_defect": "most", "chemical_potentials_from_elements_at_0_K_eV": {"La": -0.32, "Ba": 0.0}, "in_equilibrium_with": ["elemental Ba", "solid La₄Si₃ (structure by analogy)"]}}, "structure": {"cell": {"a": 8.465, "b": 5.411, "c": 10.121}, "sites": [["Ba", "4c", 0.0189, 0.25, 0.1715], ["Ba", "4c", 0.1464, 0.25, 0.5835], ["Si", "4c", 0.2492, 0.25, 0.9003]], "relaxed_in": "r²SCAN", "starting_structure": "a calculated one from the Materials Project"}, "ground_state": {"method": "r²SCAN", "program": "our DFT code", "energy_above_hull_meV_per_atom": 0, "magnetic_order": "none"}, "notes_on_the_results": {"notes": ["Its formation energy is below zero at every Fermi level, so either the crystal takes up this defect in bulk, or a competing phase that would limit it isn't listed.", "Charges from +1 to −1 were calculated, in a supercell of 48 atoms whose images lie 13.2 Å apart. There, at one mean-value k-point, away from Γ, VASP relaxed eleven defect structures with PBEsol, and then, with r²SCAN, the best at each charge that the defect held. A relaxation stops, often at its first step in the second functional, once it is predicted to gain under 4 meV more in the first or 8 meV in the second, and that gain is counted. One that runs out of steps may have up to 50 meV left. The size correction (after Kumagai and Oba) uses a static permittivity of 26 to 39 by axis, from our DFT code's perturbation theory with r²SCAN. That functional gives this crystal a direct gap of only 0.16 eV, so the permittivity is a rough one, from a coarse k-mesh that avoids the points of high symmetry. Of two sites it is on the one that is lowest at a charge of +1, by 0.50 eV in PBEsol. Its other charges were started only there, and on another site its levels may differ.", "Aligned by the mean electrostatic potential, HSE06's valence-band top lies 0.18 eV below r²SCAN's, and its conduction-band bottom level with r²SCAN's, whose gap is 0.13 eV with the supercell's settings. Unless it is said below, a deep level stays put while those edges move, so its depth changes by that edge's shift.", "The level (+1/0) is shallow: no deeper state of its electron was found by a search that began in PBEsol, and a hydrogen-like model with a calculated band mass of 0.27 free-electron masses binds it by under 0.01 eV.", "At a charge of +1, it has 4 Si at 3.10 to 3.14 Å and 6 Ba at 3.87 to 4.07 Å, where Ba had 4 Si at 3.32 to 3.40 Å and 6 Ba at 3.93 to 4.04 Å.", "Where La has a partly filled d or f shell, its levels are less sure, since r²SCAN misplaces such a shell. At a charge of −1 the extra electrons spread widely from each of the search's usual starting structures that settled in PBEsol, whose conduction band lies too low. So four distorted starting structures were relaxed again at a k-point where that band lies 0.26 eV higher. None gave a settled structure with those electrons localised in the gap. A DX centre isn't ruled out.", "When neutral it costs about nothing, so it mixes freely with the host.", "The remaining notes are on the crystal's structure and ground state.", "In r²SCAN, a gap as narrow as this crystal's is often half the real one, or less."], "on_the_method": {"known_error": "Twenty donors' levels were 0.15 eV from measured ones on average, but the seven deeper than 0.1 eV were 0.4 off and the worst 1.4; formation energies were 0.5 eV off for Schottky and Frenkel pairs, nearly all in halides, and a like calculation of neutral oxygen vacancies was 0.8 eV off."}}, "run_times": {"this_property": ["Our DFT code, r²SCAN single point, 2 runs (12 atoms): 10 s (24 k-points) and 18 s (90 k-points) on 4 vCPUs (Intel Xeon).", "Our DFT code, HSE06 single point with band energies, 2 runs (12 atoms, 32 k-points): 69 s (bands at 2 k-points) and 92 s (bands at 4 k-points) on 32 vCPUs (Intel Xeon).", "Our DFT code, r²SCAN single point with band energies (12 atoms, 54 k-points, bands at 4 k-points): 15 s on 4 vCPUs (Intel Xeon).", "Our DFT code, r²SCAN DFPT permittivity and Born charges with their ground state (12 atoms, 24 k-points): 3.1 min on 16 vCPUs (Intel Xeon).", "Our DFT code, r²SCAN DFPT Γ-point phonons with their ground state (12 atoms, 24 k-points): 5.2 min on 16 vCPUs (Intel Xeon).", "pydefect, finite-size charge corrections, 10 runs: 2 s each on 4 vCPUs, summing to 20 s.", "Its runs, timed or not, include those on the perfect crystal, and any on an element, but not those behind its hull of competing phases."]}}